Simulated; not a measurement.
{"formula": "Ru2CuZn9", "space_group": "P4/mmm", "property": "plasma frequency and Fermi velocity", "method": {"name": "r²SCAN", "program": "The DFT code and BoltzTraP2 26.3.1", "known_error": "In our tests on 28 metals, its plasma frequencies missed the measured ones by 13% in the median and were mostly too high, most of all in the magnets Fe and FeSn, at 1.7 and 2.6 times the measured."}, "notes": ["The sums over the Fermi surface are at 300 K, without spin–orbit coupling. The plasma frequency is Drude's, unscreened. All electrons are taken to have one mean free path λ, which isn't calculated. Correlations that make electrons heavier are left out.", "These are the figures of the magnetic order that is given, and can change much with that order."], "caution": "Some of these results are doubtful; see the notes after them.", "structure": {"cell": {"a": 3.722, "c": 11.576}, "sites": [["Ru", "2g", 0, 0, 0.3381], ["Cu", "1a", 0, 0, 0], ["Zn", "1c", 0.5, 0.5, 0], ["Zn", "2e", 0, 0.5, 0.5], ["Zn", "2h", 0.5, 0.5, 0.3289], ["Zn", "4i", 0, 0.5, 0.1648]], "relaxed_in": "r²SCAN", "starting_structure": "a calculated one from the Alexandria database"}, "values": {"plasma_frequency_eV": 3.89, "rms_fermi_velocity_1e5_m_per_s": 4.49, "resistivity_times_mean_free_path_1e-16_ohm_m2": 17.3, "lowest_plasma_frequency_eV": 2.52, "highest_plasma_frequency_eV": 4.42, "resistivity_times_mean_free_path_along_best_axis_1e-16_ohm_m2": 14.1, "resistivity_times_mean_free_path_along_worst_axis_1e-16_ohm_m2": 32.2}, "ground_state": {"method": "r²SCAN", "program": "dft", "energy_above_hull_meV_per_atom": 34, "magnetic_order": "antiferromagnetic", "kind_of_order_is_decided_in_this_method": false}, "notes_on_the_results": {"notes": ["The plasma frequency is 4.42 eV in the ab plane and 2.52 along c, with a root mean square of 3.89. On their own k-mesh, these sums have 0.38 states per eV and atom at the Fermi level.", "The resistivity times λ is 14.1 × 10⁻¹⁶ Ω m² in the ab plane and 32.2 along c, with a harmonic mean of 17.3.", "A check of the slopes at some points suggests that the interpolation makes the plasma frequency about 3% too low.", "The remaining notes are on the crystal's structure and ground state.", "The magnetic order is undecided, since the lowest states are too close to rank with confidence. DFT often gives a metal weak moments that the real one lacks, so this one's may not be real.", "The ground state leaves out spin–orbit coupling, which is strong on Ru, and can change or remove the moments, and with them the order and any gap."]}, "run_times": {"this_property": ["r²SCAN single point with band energies, 40 runs (24 atoms, 392 k-points, spin-polarised): from 31 s (bands at 42 k-points) to 3.8 min (bands at 320 k-points) on 16 vCPUs, summing to 1.7 h.", "BoltzTraP2, band interpolation and Boltzmann transport, 6 runs (24 atoms, 26 bands): from 8 s (42 irreducible k-points) to 78 s (3,055 irreducible k-points) on 4 vCPUs (AMD EPYC), summing to 2.4 min.", "BoltzTraP2, band interpolation and Boltzmann transport (24 atoms, 26 bands, 8,436 irreducible k-points): 8.0 min on 32 vCPUs (AMD EPYC).", "Together these used 32 vCPU-hours."]}}